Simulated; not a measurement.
{"formula": "Hg2ZnTe3", "space_group": "Cc", "property": "lattice thermal conductivity", "of": {"temperature_K": 600}, "method": {"name": "the phonons' Boltzmann equation with three-phonon, four-phonon and isotope scattering, and wave-like tunnelling between branches, on forces from r²SCAN+rVV10", "program": "The DFT code, phono3py 4.13 and FourPhonon 1.3, with our own scripts for the force constants", "known_error": "In our tests near 300 K, some in PBEsol, crystals that were too anharmonic for this method or had imaginary modes came out at 0.3 to 4 times the measured value."}, "notes": ["Hg and Zn are ordered here on sites with like surroundings, over which a real sample may mix them at random. The conductivity is the ordered model's. Scattering by disorder is left out, so the disordered alloy's may be several times lower, above all where it mixes unlike masses.", "An element's sites are numbered in the order in which the structure lists them.", "Wavevectors q are in the reciprocal axes of the conventional cell.", "The values leave out spin–orbit coupling.", "The remaining notes are on the crystal's structure and ground state.", "With spin–orbit coupling a gap in r²SCAN+rVV10 is usually too narrow, so it needn't be nearer the real one than the gap without."], "caution": "Some of these results are doubtful; see the notes after them.", "structure": {"cell": {"a": 7.79, "b": 13.539, "c": 7.785, "beta": 109.25}, "sites": [["Hg", "4a", 0, 0.0847, 0], ["Hg", "4a", 0.0037, 0.2551, 0.4996], ["Zn", "4a", 0.0009, 0.42, 0.9984], ["Te", "4a", 0.1163, 0.4261, 0.3588], ["Te", "4a", 0.1212, 0.2603, 0.8824], ["Te", "4a", 0.1428, 0.0846, 0.3833]], "relaxed_in": "r²SCAN+rVV10", "starting_structure": "a calculated one from the Alexandria database"}, "values": {"conductivity_W_per_m_K": null}, "ground_state": {"method": "r²SCAN+rVV10", "program": "dft", "energy_above_hull_meV_per_atom": 5, "magnetic_order": "none"}, "notes_on_the_results": {"notes": ["The conductivity isn't settled, since in displacements as large as thermal motion's at 600 K the cubic forces are 35.0% of the harmonic ones, and we trust force constants of the lattice at rest only up to 30%. The fitted force constants give no imaginary phonon.", "Its phonons' widths are on average 16.4% of their frequencies, counting none as over 100%, where we trust this perturbation theory only up to 8%. Without four-phonon scattering, whose calculated rates are unsure once they are so high, the mean width would be 8.3%. The solution itself came to 0.32 W/(m K), as a mean over directions. That and the figures below may be far off, and count as no values. In our tests, crystals that were too anharmonic mostly came out at 0.4 to 0.9 times their measured conductivities, but CuI at 4 times. The force constants were fitted to the forces in 142 randomly displaced supercells, without the long-range forces of Born charges, for which the crystal's gap in r²SCAN+rVV10 is too narrow.", "By direction, the solution came to 0.34 W/(m K) along a, 0.29 along b and 0.34 along c, and its principal values are 0.29, 0.33 and 0.35. The lowest lies along b.", "The heat capacity is 1.27 MJ/(m³ K). In displacements as large as classical thermal motion's, the cubic forces are 35% of the harmonic ones. The strongest bonds set that figure, which says little of a loosely held atom. Over all the modes, most of which carry little heat, the phonons' widths are on average 16.4% of their frequencies, and would be 8.3% without four-phonon scattering. Four-phonon collisions make 47% of the scattering of those that carry the heat.", "Half of the heat is carried by phonons below 14 cm⁻¹, and nine tenths below 68, in a spectrum that reaches 181 and whose widest gap runs from 145 to 167. Half is carried by free paths of over 11 nm, in modes that hold 0.32% of the heat capacity. Half is carried by phonons that are faster than 1.4 km/s, and half by those that live longer than 9.9 ps. These medians follow whichever modes still carry the heat, so more scattering can raise them.", "By frequency, in steps of 10 cm⁻¹ from zero, the shares of the heat are 34, 28, 6, 5, 3, 6, 10 and 5%, with 4% above 80. By branch, counted from the lowest at each wavevector, the first 6 carry 34, 25, 3, 1, 1 and 1%, and the other 30 together 34%.", "These are the 8 modes with the largest shares of the heat on this mesh of 810 wavevectors, each with its number of equivalent wavevectors, its frequency, speed and lifetime, and their joint share: branch 1 at q = (1/9, 0, 0), ×2, 7 cm⁻¹, 1.4 km/s, 82 ps, 4.4%; branch 1 at q = (0, 1/5, 1/9), ×4, 9 cm⁻¹, 1.6 km/s, 33 ps, 3.7%; branch 2 at q = (1/9, 0, 0), ×2, 7 cm⁻¹, 1.4 km/s, 71 ps, 3.6%; branch 1 at q = (1/9, 1/5, 0), ×4, 10 cm⁻¹, 1.6 km/s, 34 ps, 3.6%; branch 2 at q = (0, 0, 1/9), ×2, 7 cm⁻¹, 1.3 km/s, 69 ps, 3.1%; branch 1 at q = (0, 0, 1/9), ×2, 6 cm⁻¹, 1.4 km/s, 56 ps, 2.7%; branch 2 at q = (1/9, 0, −1/9), ×2, 10 cm⁻¹, 1.6 km/s, 40 ps, 2.6%; branch 2 at q = (0, 1/5, 0), ×2, 8 cm⁻¹, 1.6 km/s, 39 ps, 2.6%. The modes nearest Γ also stand for the longer waves that the mesh misses, so their shares, and those of the lowest frequencies, depend on the mesh. The four-phonon rates are sampled at random, so the lifetime and share of a mode that is scattered mostly that way can be far off.", "It would be 92% higher without four-phonon scattering, the same with one isotope of each element, and the same by relaxation times, which treat every collision as resisting the flow. Tunnelling between modes gives 42% of it, or 0.14 W/(m K), which is left out of the shares of the heat above. Our own correction for the longest sound waves, which phono3py's mesh samples poorly, gives 10% of the conductivity. In grains of 100 nm, whose walls scatter every phonon, it is 0.28 W/(m K), or 88% as much. That includes 0.14 W/(m K) of tunnelling, which was calculated again with the walls' scattering added to the modes' widths. Of the heat in those grains, tunnelling aside, half is carried below 19 cm⁻¹ and nine tenths below 71, and the lowest three branches carry 53%. With tunnelling, the conductivity within such a grain is 0.29 W/(m K) along a, 0.26 along b and 0.30 along c. Tunnelling isn't calculated again for the mean values without four-phonon scattering and with one isotope of each element, but is held at 0.14 W/(m K).", "By the fitted force constants, the lowest optical mode at Γ is 19 cm⁻¹, moving the atoms mostly along a, with 70% of its kinetic energy on Hg (36% on Hg1 and 34% on Hg2) and 28% on Te (14% on Te1); and the lowest mode of the waves that double the cell, at q = (1/2, 1/2, 1/2), is 17 cm⁻¹, with 75% of its kinetic energy on Hg (52% on Hg1 and 23% on Hg2) and 25% on Te (11% on Te3). Under 40 cm⁻¹ the fit can be off by tens of cm⁻¹, and can hide a weak instability. A mode can be low because its atoms are heavy, so these shares needn't show which atom is held most loosely.", "At 600 K its phonons are strongly damped. Heat then also shifts their frequencies, which is left out, and can change the value by a third or more.", "A separate calculation of its harmonic spectrum, by frozen waves, found no imaginary mode at its own wavevectors.", "The remaining notes are on the crystal's structure and ground state.", "In r²SCAN+rVV10, a gap as narrow as this crystal's is often half the real one, or less."]}, "run_times": {"this_property": ["Drawing of randomly displaced supercells: 2 s on 4 vCPUs (Intel Xeon).", "r²SCAN+rVV10 single point, 146 runs: from 22 s (36 atoms, 16 k-points) to 2.3 min (60 atoms, 18 k-points) on 16 vCPUs, summing to 2.1 h.", "phono3py and FourPhonon, phonon Boltzmann transport with three-phonon scattering and randomly sampled four-phonon processes, after a fit of force constants to given forces (12 atoms, 810 three-phonon q-points): 7.6 min on 16 vCPUs (Intel Xeon).", "Together these used 35 vCPU-hours."]}}